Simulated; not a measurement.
{"formula": "Tl2HgPdCl6", "space_group": "C2/m", "property": "orbital make-up of the electronic states", "method": {"name": "r²SCAN+rVV10, with Löwdin's projections of the states", "program": "our DFT code", "known_error": "In our tests on 61 crystals, our DFT code and VASP agreed within 0.05 eV on a centre and 1 point on a share nine times in ten, but another choice of orbitals often changes a share by 10 to 60% of itself, and typically moves a centre by 0.1 eV, or by 0.3 for an early metal's d and 0.7 for a metal's p."}, "notes": ["Our DFT code projects the states on free atoms' orbitals, made orthogonal by Löwdin's method, and our own script averages over energy, so counts and shares are approximate.", "A shell's centre is the mean energy of the middle 80% of its filled states, over all its element's atoms, and its marks are the means around their 10% and 90% points. Its count includes its share of the bonds, so a formally empty shell has one too.", "Energies are from the valence-band top, and states are counted down to −12 eV, or −17 for Tl 6s, Tl 6p, Hg 5d and Cl 3p. A shell may have gaps between its marks, so its centre is a mean and needn't be a level. Weight in a distant band can pull a mark far out, and the centre too.", "The shares of the highest filled and the lowest empty state are means over any states that are degenerate with them. Those within 0.3 eV can differ, since a flatter band nearby can outweigh that state.", "The rest of the states lies in shells that aren't named, such as most elements' outer s, or in no orbital, as between the atoms. Most metals' empty p shells aren't projected on, so their neighbours' counts and shares take in part of that weight.", "These states are calculated without spin–orbit coupling, which would split Hg 5d and Tl 6p.", "The remaining notes are on the crystal's structure and ground state.", "In our tests on compounds of Rh, Ir, Pd, Pt or Au with oxygen or a halogen, the gap in r²SCAN+rVV10 was typically 30 to 50% narrower than HSE06's, which may itself be too wide."], "values": {"filled_shells": {"Tl 6s": {"electrons_per_atom": 2.0, "centre_eV": -3.42, "lower_mark_eV": -5.0, "upper_mark_eV": -0.9}, "Tl 6p": {"electrons_per_atom": 0.7, "centre_eV": null, "lower_mark_eV": null, "upper_mark_eV": -1.2}, "Hg 5d": {"electrons_per_atom": 9.9, "centre_eV": -6.46, "lower_mark_eV": -7.2, "upper_mark_eV": -4.8}, "Pd 4d": {"electrons_per_atom": 8.8, "centre_eV": -1.71, "lower_mark_eV": -4.6, "upper_mark_eV": -0.2}, "Cl 3p": {"electrons_per_atom": 5.4, "centre_eV": -2.67, "lower_mark_eV": -4.9, "upper_mark_eV": -1.0}}, "shares_within_0.3_eV_of_the_valence_band_top_percent": {"Pd 4d": 61, "Cl 3p": 28, "Tl 6s": 3, "Tl 6p": 1, "the rest": 7}, "shares_within_0.3_eV_of_the_conduction_band_bottom_percent": {"Cl 3p": 46, "Pd 4d": 41, "Hg 5d": 2, "Tl 6p": 1, "the rest": 10}, "shares_of_the_highest_filled_state_percent": {"Pd 4d": 58, "Cl 3p": 30, "Tl 6s": 2, "Hg 5d": 2, "the rest": 9}, "shares_of_the_lowest_empty_state_percent": {"Pd 4d": 46, "Cl 3p": 44, "Tl 6p": 1, "the rest": 9}}, "structure": {"cell": {"a": 11.612, "b": 6.852, "c": 7.857, "beta": 118.26}, "sites": [["Tl", "4i", 0.2178, 0, 0.7061], ["Hg", "2a", 0, 0, 0], ["Pd", "2d", 0, 0.5, 0.5], ["Cl", "4i", 0.2272, 0, 0.1363], ["Cl", "8j", 0.0519, 0.2621, 0.3384]], "relaxed_in": "r²SCAN+rVV10", "starting_structure": "a calculated one from the Alexandria database"}, "ground_state": {"method": "r²SCAN+rVV10", "program": "our DFT code", "energy_above_hull_meV_per_atom": 21, "magnetic_order": "none"}, "notes_on_the_results": {"notes": ["Part of Tl 6p lies far down, among the s bands, which pull its lower mark down to −15.2 eV, and can pull its centre too, which comes out at −5.27 eV, so neither is given as a value."]}, "run_times": {"this_property": ["Our DFT code, r²SCAN+rVV10 single point with density of states (10 atoms, 100 k-points, 800-point k-mesh for the density of states): 41 s on 16 vCPUs (Intel Xeon)."]}}